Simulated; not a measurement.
{"formula": "YRuRhB2", "space_group": "I-4m2", "property": "relaxed structure and formation energy", "method": {"name": "r²SCAN", "program": "dft", "known_error": "On alloys and other crystals with few anions or none in our tests, it missed measured formation enthalpies by 0.05 eV per atom and volumes by 1.5% on average. Its competing phases and elements may have used any of our builds. Put on one zero, their energies agreed within 0.13 meV per atom in nine of ten, but about one magnetic run in fifty ended in another state."}, "notes": ["A learned potential took the relaxation's first steps, and DFT finished it. No distortion of lower symmetry was looked for, except any that an order of spins or orbitals brings, so the crystal may be unstable against one.", "The hull is built from a list of measured and predicted phases of these elements, in the same method. Most of those were relaxed by a learned potential and then loosely by DFT, which in a few left the potential's cell as it was.", "In our tests the cohesive energies of 22 transition metals missed by 0.4 eV per atom on average, and a compound carries its elements' errors in proportion.", "The states at the Fermi level are averaged over about 0.1 eV.", "The formation energy is relative to hcp Y (ferromagnetic in r²SCAN, unlike the real metal; the moments lower that metal by about 40 meV per Y atom), hcp Ru, fcc Rh and α-rhombohedral B.", "Our list of phases has no other structure of this formula, so none was compared."], "structure": {"cell": {"a": 3.886, "c": 9.383}, "sites": [["Y", "2a", 0, 0, 0], ["Ru", "2c", 0, 0.5, 0.25], ["Rh", "2d", 0, 0.5, 0.75], ["B", "4e", 0, 0, 0.3393]], "relaxed_in": "r²SCAN", "before_relaxation": {"source": "a calculated one from the Alexandria database", "space_group": "I-4m2", "cell": {"a": 3.911, "c": 9.415}, "sites": [["Y", "2a", 0, 0, 0], ["Ru", "2c", 0, 0.5, 0.25], ["Rh", "2d", 0, 0.5, 0.75], ["B", "4e", 0, 0, 0.3396]]}}, "values": {"formation_energy_eV_per_atom": -0.679, "energy_above_hull_meV_per_atom": 39, "cohesive_energy_eV_per_atom": 6.33, "band_gap_eV": 0.0, "states_at_fermi_level_per_eV_per_atom": 0.13, "unenhanced_sommerfeld_coefficient_mJ_per_K2_per_mol_of_atoms": 0.31, "density_g_per_cm3": 7.37, "volume_Å3_per_atom": 14.17, "magnetic_order": "none", "dimensions_of_bonding": 3, "is_polar": false, "nearest_neighbours_Å": {"Rh–B": 2.12, "Ru–B": 2.12, "Y–Ru": 3.05}, "neighbours": {"Y": "4 Ru at 3.05 Å, 4 Rh at 3.05 Å and 10 B (8 at 3.13 and 2 at 3.18 Å)", "Ru": "4 B at 2.12 Å, 4 Rh at 2.75 Å and 4 Y at 3.05 Å", "Rh": "4 B at 2.12 Å, 4 Ru at 2.75 Å and 4 Y at 3.05 Å", "B": "2 Ru at 2.12 Å, 2 Rh at 2.12 Å and 5 Y (4 at 3.13 and 1 at 3.18 Å)"}, "shortest_distances_of_other_pairs_Å": {"Y–Y": 3.89, "Ru–Ru": 3.89, "Rh–Rh": 3.89}, "lowest_mixture_of_other_formulas": [{"formula": "Y2Ru2Rh3B4", "space_group": "Fmmm", "share_of_atoms": 0.677, "formation_energy_eV_per_atom": -0.731, "structure_is_from": "our own calculations"}, {"formula": "YRu2B2", "space_group": "Fddd", "share_of_atoms": 0.154, "formation_energy_eV_per_atom": -0.617, "structure_is_by_analogy": true}, {"formula": "Y2RuB6", "space_group": "Pbam", "share_of_atoms": 0.139, "formation_energy_eV_per_atom": -0.732, "structure_is_from": "the Materials Project"}, {"formula": "YRh", "space_group": "Pm-3m", "share_of_atoms": 0.031, "formation_energy_eV_per_atom": -0.874, "structure_is_from": "the Materials Project"}], "energy_above_that_mixture_meV_per_atom": 39}, "notes_on_the_results": {"notes": ["No lower state came from starting with parallel spins.", "Its electrons could fill whole bands, but these overlap the next by at least 1.06 eV."]}, "run_times": {"relaxation_and_ground_state": ["The learned potential PET-MAD, first guess at the structure, which DFT may not use (5 atoms): 11 s on 4 vCPUs (AMD EPYC).", "r²SCAN single point, 5 runs (5 atoms): from 6 s (512 k-points, light settings) to 14 s (1,600 k-points) on 4 vCPUs (AMD EPYC), summing to 51 s.", "r²SCAN relaxation (5 atoms, 512 k-points, 6 steps): 15 s on 4 vCPUs (AMD EPYC).", "r²SCAN single point with band energies (5 atoms, 600 k-points, bands at 284 k-points): 12 s on 4 vCPUs (AMD EPYC).", "Together these used 5.9 vCPU-minutes."]}}